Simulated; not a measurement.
{"formula": "Tl4Pu3TiS8", "space_group": "R-3m", "property": "refractive index and optical absorption", "method": {"name": "r²SCAN+rVV10 by independent particles, moved to HSE06's gap, without excitons, local fields, phonons or spin–orbit coupling", "program": "dft", "known_error": "We have no test on magnets, and in our tests on 54 other crystals with direct gaps over 1.2 eV, it missed the refractive index measured below the gap by 3% on average."}, "notes": ["Spin–orbit coupling, which is left out, splits a partly filled f shell, and may change the gap and this spectrum markedly.", "HSE06 can hold up moments and open a false gap in a compound that is really a metal, as many with one d electron or a mixed valence are.", "The onsets share the error of HSE06's gap. We have no test on such magnets, and in our tests on four magnetic dioxides of actinides HSE06 missed the measured gap by 0.3 eV on average.", "Coordinates of k are in the reciprocal axes of the conventional cell.", "The remaining notes are on the crystal's structure and ground state.", "A partly filled 5f shell has several states in r²SCAN, and a calculation can end in one that is up to 0.1 eV per atom above the lowest, with another gap and another ranking of the magnetic orders.", "r²SCAN puts the filled 5f levels of plutonium too high and the empty ones too low, so the real gap may be much wider than r²SCAN's.", "r²SCAN+rVV10 can choose the wrong magnetic order, or give one to a crystal that really has none."], "caution": "Some of these results are doubtful; see the notes after them.", "values": {"refractive_index_at_long_wavelengths": 2.77, "electronic_permittivity": 7.67, "refractive_index_at_589_nm": 3.77, "refractive_index_at_589_nm_by_polarisation": {"across c": 4.07, "along c": 3.09}, "birefringence_at_long_wavelengths": 0.165, "birefringence_at_589_nm": 0.979, "abbe_number": null, "onset_of_direct_absorption_at_1_per_μm_eV": 1.95, "onset_above_band_gap_eV": 0.13, "onset_of_direct_absorption_at_10_per_μm_eV": 2.11, "direct_absorption_at_589_nm_per_μm": 8.7, "efficiency_of_an_ideal_solar_cell_0.5_μm_thick_by_direct_absorption_percent": 21.8}, "structure": {"cell": {"a": 7.956, "c": 22.231}, "sites": [["Tl", "3a", 0, 0, 0], ["Tl", "9e", 0.5, 0, 0], ["Pu", "9d", 0.5, 0, 0.5], ["Ti", "3b", 0, 0, 0.5], ["S", "6c", 0, 0, 0.2357], ["S", "18h", 0.1549, 0.8451, 0.5646]], "relaxed_in": "r²SCAN+rVV10", "starting_structure": "a calculated one from the Alexandria database"}, "ground_state": {"method": "r²SCAN+rVV10", "program": "dft", "energy_above_hull_meV_per_atom": 38, "magnetic_order": "ferromagnetic", "kind_of_order_is_decided_in_this_method": false}, "notes_on_the_results": {"notes": ["Every transition is moved up by 1.53 eV, which makes the least direct gap 1.91 eV, as in HSE06. The band gap in HSE06 is 1.82 eV, and without phonons nothing is absorbed between the two. The calculated cell is nearly 4 copies of a smaller one, whose bands it folds together, so the least direct gap here may be an indirect gap of that smaller cell.", "The transition across r²SCAN+rVV10's least direct gap, at the zone-boundary point k = (0.5, 0, 0.5) in this cell's folded zone, is forbidden or nearly so: its Kane energy 2|p|²/m is under 0.01 eV. The first transition at that point whose mean Kane energy is 1 eV or more lies 1.95 eV higher.", "Up to 9 eV, the mean ε₂, smoothed by 0.1 eV, has peaks of 4.2 at 2.2 eV and 12 at 6.1 eV.", "Light of 589 nm lies above the direct gap, so the index there is the real part of a complex one, which we haven't tested and which can change fast with the wavelength. The mean index doesn't rise from 656 nm to 486, where it is 3.21 and 2.89, so it has no Abbe number.", "Sunlight (AM1.5G) offers 19.2 mA/cm² above the band gap of 1.82 eV, of which a film 500 nm thick on a mirror, with no reflection at its front, absorbs 15.7 by direct transitions. With only the radiative loss of a perfect absorber with that gap, a film's efficiency would be 21.8%. That is as uncertain as the absorption near the edge.", "The shift exceeds the gap that it corrects, so the strength of the absorption near the edge is uncertain. Where that absorption is strong, the index is uncertain too, even at long wavelengths. In a magnet one shift for all transitions is crude, and those within an ion's own shell, which colour many such crystals, are missing. With Tl and Pu, spin–orbit coupling could lower the edge by anything from almost nothing to about 1.2 eV, and no value from this spectrum is corrected for that. If p, d or f levels of Tl and Pu form a band edge, spin–orbit coupling mixes them, which can brighten a weak or forbidden transition, though not one that parity forbids. r²SCAN+rVV10 misplaces the f levels of Pu, so the transitions from or to them are unreliable.", "The remaining notes are on the crystal's structure and ground state.", "The ground state's moments on plutonium are the spins alone, without the orbital moments that spin–orbit coupling brings. The real moments on plutonium, and their order, may be quite different, or they may vanish.", "The magnetic order is undecided, since the lowest states are too close to rank with confidence."]}, "run_times": {"this_property": ["HSE06 single point with band energies, 2 runs (16 atoms, 25 k-points, bands at 5 k-points, spin-polarised): 11 to 20 min each on 16 vCPUs (Intel Xeon).", "PBEsol+U single point, 6 runs (16 atoms, 2×2×2 k-mesh, spin-polarised): 27 s to 5.7 min each on 4 vCPUs (Intel Xeon), summing to 14 min.", "PBEsol+U search for the lowest filling of the orbitals (16 atoms, 2×2×2 k-mesh, spin-polarised, light settings): 13 min on 4 vCPUs (Intel Xeon).", "r²SCAN+rVV10 single point with independent-particle optics, 2 runs (16 atoms, 784 k-points, spin-polarised): 5.4 min (1 k-point for the optics, 62 empty bands) and 20 min (115 empty bands, k·p interpolation between the k-points) on 16 vCPUs (Intel Xeon).", "Together these used 17 vCPU-hours."]}}